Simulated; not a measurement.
{"formula": "Co23B6", "space_group": "Fm-3m", "property": "vacancy", "of": {"defect": "Co vacancy", "site": ["Co", "4a", 0, 0, 0], "charge": 0}, "method": {"name": "r²SCAN supercell, relaxed in a fixed cell", "program": "dft", "known_error": "In 25 pure metals the vacancy's energy was 0.3 eV from the measured one on average and up to 1.1 eV off; no alloy or metallic compound was checked, and of magnetic compounds only two oxides, whose O vacancies were 0.3 and 0.9 eV too high."}, "notes": ["It is in a ferromagnetic supercell of 116 atoms that repeats every 10.4 Å.", "An element's sites are numbered in the order in which the structure lists them.", "The remaining notes are on the crystal's structure and ground state.", "r²SCAN puts the magnetic metals Cr, Fe and Co too low in energy beside many of their compounds, so one that has been made can seem unstable, most of all where that element is among its competing phases.", "r²SCAN can give a metal moments that are too large, or that the real one lacks, and can choose the wrong order."], "caution": "Some of these results are doubtful; see the notes after them.", "structure": {"cell": {"a": 10.373}, "sites": [["Co", "4a", 0, 0, 0], ["Co", "8c", 0.25, 0.25, 0.25], ["Co", "32f", 0.3798, 0.3798, 0.3798], ["Co", "48h", 0, 0.1706, 0.1706], ["B", "24e", 0.2759, 0, 0]], "relaxed_in": "r²SCAN", "starting_structure": "a measured one from the Crystallography Open Database"}, "values": {"formation_energy_with_its_atom_put_in_its_element_eV": 0.85, "the_same_with_no_atom_moved_eV": 0.96, "element_as": "ferromagnetic fcc Co (space group Fm-3m, lower in r²SCAN than its usual form)", "change_of_net_moment_muB": -1.1}, "ground_state": {"method": "r²SCAN", "program": "dft", "energy_above_hull_meV_per_atom": 34, "magnetic_order": "ferromagnetic"}, "notes_on_the_results": {"notes": ["Of the sites that DFT relaxed, the cheapest is Co1.", "Relaxing moves the nearest atoms: 12 Co by 0.04 Å inwards; 6 B by 0.02 Å outwards.", "A learned potential (PET-OMat) gave DFT its first guesses, and found no other low minimum by pushing the atoms around this vacancy. Also relaxed: Co2, 0.67 eV higher (its largest move is Co's 0.16 Å); Co4, 0.86 eV higher (its largest move is Co's 0.25 Å); Co3, 0.97 eV higher (its largest move is Co's 0.08 Å). That comparison is only on the relaxation's coarser k-points.", "The crystal lies above a mixture that has elemental Co, so Co's chemical potential in it may be above the element's, which would raise the energy by as much."]}, "run_times": {"this_property": ["Choice of a supercell: 1 s on 16 vCPUs (AMD EPYC).", "The learned potential PET-OMat, relaxations of a supercell with a vacancy (115 atoms, 4 defect positions): 58 s on 16 vCPUs (AMD EPYC).", "r²SCAN relaxation in a fixed cell, 5 runs (3×3×3 k-mesh, spin-polarised): from 2.1 min (116 atoms, 4 steps) to 25 min (115 atoms, 9 steps) on 16 vCPUs (AMD EPYC), summing to 48 min.", "r²SCAN single point, 6 runs (spin-polarised): from 36 s (29 atoms, 8×8×8 k-mesh) to 7.4 min (115 atoms, 3×3×3 k-mesh) on 16 vCPUs (AMD EPYC), summing to 24 min.", "r²SCAN single point (29 atoms, 108 k-points, spin-polarised): 38 s on 4 vCPUs (AMD EPYC).", "Together these used 19 vCPU-hours.", "Its runs, timed or not, include those on the perfect crystal, but not any shared ones behind its element's energy."]}}